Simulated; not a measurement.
{"formula": "Pd3In", "space_group": "I4/mmm", "property": "core-level shift in X-ray photoemission", "of": {"line": "In 3d", "reference": "indium, in space group 139"}, "method": {"name": "r²SCAN without spin–orbit coupling, with a core electron lifted to the Fermi level on one atom in a supercell of 64 atoms, and the valence electrons relaxed (ΔSCF). Our own script subtracts the reference crystal's result", "program": "VASP 6.6.1", "known_error": "In our tests on 43 lines of metals it missed the measured shifts by 0.3 eV on average, and Pd's and Pt's in intermetallics were about 0.6 too high."}, "notes": ["A positive shift is a higher binding energy than the reference's. The initial-state part is from the level's depth in the ground state, and the screening part is positive where the hole is screened less well than in the reference. Satellites, vibrations and surfaces are left out.", "The level's depth is from the crystal's own cell, and the screening part from two runs of the supercell with the same settings, with the hole and without. There the hole's atom is a species of its own, and the others may have softer PAW files.", "The reference was calculated at its measured structure."], "values": {"binding_energy_from_the_fermi_level_eV": 443.61, "binding_energy_shift_eV": -0.29, "initial_state_part_eV": -0.55, "screening_part_eV": 0.26, "counted_from": "the Fermi level", "reference_counted_from": "the Fermi level"}, "structure": {"cell": {"a": 4.081, "c": 15.344}, "sites": [["Pd", "4c", 0, 0.5, 0], ["Pd", "4d", 0, 0.5, 0.25], ["Pd", "4e", 0, 0, 0.1261], ["In", "4e", 0, 0, 0.375]], "relaxed_in": "r²SCAN", "starting_structure": "a calculated one from the Materials Project"}, "ground_state": {"method": "r²SCAN", "program": "our DFT code", "energy_above_hull_meV_per_atom": 0, "magnetic_order": "none"}, "run_times": {"this_property": ["VASP, r²SCAN ground state with its core levels, 2 runs: 42 s (1 atom, 20×20×20 k-mesh) and 99 s (8 atoms, 800 k-points) on 16 vCPUs (AMD EPYC).", "VASP, r²SCAN ΔSCF core-level binding energy from a ground state and a core-hole run, 2 runs: 4.8 min (27 atoms, 75 k-points) and 5.5 min (64 atoms, 25 k-points) on 16 vCPUs (AMD EPYC).", "Together these used 3.4 vCPU-hours.", "Its runs, timed or not, include those on its reference."]}}